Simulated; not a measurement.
{"formula": "NbVCl6", "space_group": "P-31m", "property": "Bader charges", "method": {"name": "r²SCAN+U+rVV10 (U = 1 eV on V), with Bader's analysis of the density", "program": "our DFT code", "known_error": "In our tests on over 100 crystals, our DFT code's and VASP's mean charges of an element differed by 0.01 e in the median, and by about 0.3 e at most, in perchlorates, where our DFT code's match a calculation with all the electrons."}, "notes": ["A Bader charge is not an oxidation state: in a salt it's usually smaller, and in an alloy it also counts how the atoms share the space.", "Our own script averages the atoms' charges, and gives any maximum of the density on a bond between two like atoms of a non-metal or metalloid to those atoms.", "The remaining notes are on the crystal's structure and ground state.", "r²SCAN+U+rVV10 can choose the wrong magnetic order, or give one to a crystal that really has none."], "caution": "The crystal's structure or ground state is in some doubt; see the notes after the results.", "structure": {"cell": {"a": 6.197, "c": 5.885}, "sites": [["Nb", "1a", 0, 0, 0], ["V", "1b", 0, 0, 0.5], ["Cl", "6k", 0.315, 0, 0.2435]], "relaxed_in": "r²SCAN+U+rVV10 (U = 1 eV on V)", "starting_structure": "a calculated one, made by putting other elements into a structure from the Materials Project or the Crystallography Open Database and relaxing it with the learned potential PET-OMat"}, "values": {"mean_charges_e": {"Nb": 2.11, "V": 1.46, "Cl": -0.59}, "mean_basin_volumes_Å3": {"Nb": 11.7, "V": 10.6, "Cl": 28.8}}, "ground_state": {"method": "r²SCAN+U+rVV10", "program": "our DFT code", "energy_above_hull_meV_per_atom": 41, "magnetic_order": "ferrimagnetic", "kind_of_order_is_decided_in_this_method": false}, "notes_on_the_results": {"notes": ["The remaining notes are on the crystal's structure and ground state.", "The magnetic order is undecided, since the lowest states are too close to rank with confidence.", "The crystal has moments on Nb, which has no U, and in our tests on such compounds the gap in r²SCAN+U+rVV10 was typically a third of HSE06's."]}, "run_times": {"this_property": ["Our DFT code, r²SCAN+U+rVV10 single point with Bader charges (8 atoms, 252 k-points, spin-polarised): 95 s on 4 vCPUs (Intel Xeon)."]}}